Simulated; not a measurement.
{"material": "ZrN on H-terminated diamond(110)", "family": "contacts to diamond", "design": {"semiconductor": "diamond", "face": "(110)", "contact": "ZrN", "termination": "H"}, "name": "ZrN on H-terminated diamond(110)", "semiconductor": "diamond", "semiconductor_face": "(110)", "contact": "ZrN", "contact_structure": "rock salt", "contact_space_group": "Fm-3m", "spin": "none, so any magnetic order is left out", "terminating_element": "H", "segregated_element": null, "method": "Periodic cells of alternating semiconductor and contact, each with two interfaces and its own orientation of the contact, which takes the strain. The learned potential PET-MAD chose each cell's endings and arrangement. Our DFT code then relaxed all but the semiconductor's middle in r²SCAN (PAW, 480 eV). A barrier joins r²SCAN's Fermi level to the bulk's HSE06 band edges through the electrostatic potential in that middle, with spin–orbit coupling in the valence edge. It and the interface energy are means of the cell's two interfaces. The interface energy is against the bulk semiconductor and the strained contact, whose strain energy is the learned potential's, at the chemical potentials given, which are in the middle of any range that is left free, and against the pure element for any added atoms. That with no reservoir has each cell at the potentials that favour it least, of those that the two crystals allow. A relaxation has settled once its forces are under 0.12 eV/Å and the next step promises under 0.03 eV, or once they are under 0.35 eV/Å and two steps have gained under 0.03 eV.", "check_against_measurements": {"summary": "This method failed its comparison with measurements on such contacts. Against published hole barriers of 38 contacts on bare or terminated diamond, it was 0.62 eV off (root mean square), and 0.31 eV too high on average. The difference between two contacts or terminations was 0.66 eV off, which ties with the 0.67 eV of predicting none. Compounds and interface energies are unchecked. That comparison came before terminated faces were made to keep their order, and a rerun of most of those cases was no better. The calculated gap is 5.30 eV, against a measured 5.47 (as quoted by Baumann and Nemanich, Journal of Applied Physics 83, 2072, 1998). So these values are this method's, and aren't known to be a real contact's.", "properties": {}}, "notes": ["with one cell, the barrier is that of the arrangement found, and another search could give a different one", "every interface is clean and at 0 K; the search lets the outer 3 to 4 Å of each crystal mix, which for a reactive metal can take up most or all of the contact, as that may be only 11 Å thick", "the search is short and can miss the lowest arrangement, and the barriers have no image lowering or band bending", "the k-mesh is shifted to leave out the zone's centre, so states at a band's very edge aren't sampled; a negative barrier means that the Fermi level lies in the band, and its size is rough", "VASP supplied the band edges' small steps from the k-mesh to the true extrema, and the spin–orbit shift", "each face has one terminating atom for each of its outer atoms, and the search favoured arrangements that keep that layer on it under the contact"], "electron_barrier_eV": 3.44, "hole_barrier_eV": 1.85, "hse06_band_gap_eV": 5.3, "interface_energy_J_per_m2": 0.67, "interface_energy_with_no_reservoir_J_per_m2": 0.68, "values_are": "means over the cells", "cells_without_a_result": 0, "barrier_standard_error_eV": 0.14, "barrier_standard_error_is": "from the 0.14 eV by which such a contact's cells usually scatter", "chemical_potentials_against_the_elements_eV": {"C": 0.0, "Zr": -1.94, "N": -1.94}, "cells": [{"contact_face": "(100)", "contact_strains_percent": [4.2, -1.8], "area_angstrom2": 53.8, "formula": "C168H24N30Zr30", "electron_barrier_eV": 3.44, "hole_barrier_eV": 1.85, "interface_energy_J_per_m2": 0.67, "k_mesh": [4, 4, 1], "largest_force_eV_per_angstrom": 0.208, "relaxation_settled": true, "thickest_mixed_layer_angstrom": 0.0, "contact_atoms": 60, "contact_atoms_over_3.6_angstrom_from_the_semiconductors": 60, "structure_from_the_learned_potential": {"lattice_angstrom": [[0.0, 7.121, 0.0], [-7.553, 0.0, 0.0], [-1.554, 1.069, 35.009]], "species": ["N", "N", "N", "N", "N", "Zr", "Zr", "Zr", "Zr", "Zr", "Zr", "Zr", "Zr", "Zr", "Zr", "N", "N", "N", "N", "N", "H", "H", "H", "H", "H", "H", "H", "H", "H", "H", "H", "H", "C", "C", "C", "C", "C", "C", "C", "C", "C", "C", "C", "C", "C", "C", "C", "C", "C", "C", "C", "C", "C", "C", "C", "C", "C", "C", "C", "C", "C", "C", "C", "C", "C", "C", "C", "C", "C", "C", "C", "C", "C", "C", "C", "C", "C", "C", "C", "C", "C", "C", "C", "C", "C", "C", "C", "C", "C", "C", "C", "C", "C", "C", "C", "C", "C", "C", "C", "C", "C", "C", "C", "C", "C", "C", "C", "C", "C", "C", "C", "C", "C", "C", "C", "C", "C", "C", "C", "C", "C", "C", "C", "C", "C", "C", "C", "C", "C", "C", "C", "C", "C", "C", "C", "C", "C", "C", "C", "C", "C", "C", "C", "C", "C", "C", "C", "C", "C", "C", "C", "C", "C", "C", "C", "C", "C", "C", "C", "C", "C", "C", "C", "C", "C", "C", "C", "C", "C", "C", "C", "C", "C", "C", "C", "C", "C", "C", "C", "C", "C", "C", "C", "C", "C", "C", "C", "C", "C", "C", "C", "C", "C", "C", "C", "C", "C", "C", "C", "C", "H", "H", "H", "H", "H", "H", "H", "H", "H", "H", "H", "H", "N", "N", "N", "N", "N", "Zr", "Zr", "Zr", "Zr", "Zr", "Zr", "Zr", "Zr", "Zr", "Zr", "N", "N", "N", "N", "N", "Zr", "N", "Zr", "N", "Zr", "N", "Zr", "N", "Zr", "N", "Zr", "N", "Zr", "N", "Zr", "N", "Zr", "N", "Zr", "N"], "cartesian_positions_angstrom": [[-6.907, 5.789, -15.29], [-5.397, 2.941, -15.288], [-3.886, 7.213, -15.286], [-0.864, 1.516, -15.288], [-2.375, 4.365, -15.286], [-3.131, 2.228, -15.333], [-1.619, 6.501, -15.332], [-4.644, 5.076, -15.332], [-7.662, 3.652, -15.331], [-6.154, 0.804, -15.332], [-2.374, 4.364, -13.132], [-3.884, 7.212, -13.132], [-0.865, 1.517, -13.133], [-5.393, 2.938, -13.132], [-6.906, 5.788, -13.134], [-3.129, 2.228, -13.005], [-1.621, 6.502, -13.001], [-4.637, 5.076, -13.0], [-7.662, 3.654, -12.997], [-6.148, 0.804, -12.996], [-2.507, 6.805, -10.328], [-1.263, 1.19, -10.33], [-2.52, 3.246, -10.324], [-6.304, 1.199, -10.327], [-1.252, 4.756, -10.332], [-3.777, 4.767, -10.328], [-5.032, 3.25, -10.324], [-7.555, 3.24, -10.332], [-5.03, 6.809, -10.331], [-7.55, 6.806, -10.326], [-3.777, 1.202, -10.332], [-6.287, 4.755, -10.324], [-7.554, 2.648, -9.414], [-1.257, 5.356, -9.411], [-2.519, 2.647, -9.406], [-2.516, 6.208, -9.41], [-1.259, 1.799, -9.406], [-3.777, 1.794, -9.409], [-6.299, 1.793, -9.41], [-3.774, 5.357, -9.406], [-5.03, 6.21, -9.41], [-7.552, 6.208, -9.403], [-5.038, 2.641, -9.401], [-6.29, 5.359, -9.404], [-1.262, 0.883, -8.179], [-1.257, 4.444, -8.181], [-2.519, -0.003, -8.18], [-3.776, 4.442, -8.179], [-2.515, 3.56, -8.178], [-3.776, 0.884, -8.178], [-5.038, 3.562, -8.179], [-7.554, 0.003, -8.177], [-6.298, 4.442, -8.179], [-6.29, 0.881, -8.179], [-7.554, 3.555, -8.18], [-5.032, -0.003, -8.18], [-2.516, 2.665, -6.921], [-2.521, 6.23, -6.916], [-0.004, 6.227, -6.919], [-1.257, 1.775, -6.918], [-5.036, 2.666, -6.921], [-6.296, 5.339, -6.921], [-1.264, 5.337, -6.922], [-3.778, 5.336, -6.921], [-5.036, 6.229, -6.918], [-3.776, 1.776, -6.919], [-7.553, 2.666, -6.919], [-6.295, 1.775, -6.922], [-2.516, 3.558, -5.665], [-1.26, 4.454, -5.661], [-5.038, 3.56, -5.666], [-6.299, 4.448, -5.665], [-2.522, -0.003, -5.656], [-3.782, 0.887, -5.662], [0.0, -0.0, -5.665], [-0.005, 3.558, -5.663], [-1.262, 0.886, -5.661], [-5.04, -0.005, -5.659], [-6.294, 0.891, -5.66], [-3.777, 4.448, -5.663], [-5.039, 2.671, -4.407], [-2.52, 2.67, -4.405], [-3.78, 1.78, -4.406], [-6.296, 5.338, -4.407], [0.003, 6.233, -4.405], [-2.516, 6.226, -4.4], [-1.262, 1.779, -4.406], [-1.254, 5.342, -4.404], [-5.037, 6.226, -4.403], [-6.298, 1.782, -4.404], [-7.558, 2.671, -4.405], [-3.776, 5.339, -4.406], [0.0, 0.0, -3.147], [-1.259, 4.451, -3.147], [0.0, 3.561, -3.147], [-1.259, 0.89, -3.147], [-5.036, 0.0, -3.147], [-6.294, 4.451, -3.147], [-5.036, 3.561, -3.147], [-6.294, 0.89, -3.147], [-2.518, 0.0, -3.147], [-3.777, 4.451, -3.147], [-2.518, 3.561, -3.147], [-3.777, 0.89, -3.147], [-6.294, 1.78, -1.888], [0.0, 6.231, -1.888], [-6.294, 5.341, -1.888], [0.0, 2.67, -1.888], [-3.777, 1.78, -1.888], [-5.036, 6.231, -1.888], [-3.777, 5.341, -1.888], [-5.036, 2.67, -1.888], [-1.259, 1.78, -1.888], [-2.518, 6.231, -1.888], [-1.259, 5.341, -1.888], [-2.518, 2.67, -1.888], [-5.036, 3.561, -0.629], [-6.294, 0.89, -0.629], [-5.036, 0.0, -0.629], [-6.294, 4.451, -0.629], [-2.518, 3.561, -0.629], [-3.777, 0.89, -0.629], [-2.518, 0.0, -0.629], [-3.777, 4.451, -0.629], [0.0, 3.561, -0.629], [-1.259, 0.89, -0.629], [0.0, 0.0, -0.629], [-1.259, 4.451, -0.629], [-3.777, 5.341, 0.629], [-5.036, 2.67, 0.629], [-3.777, 1.78, 0.629], [-5.036, 6.231, 0.629], [-1.259, 5.341, 0.629], [-2.518, 2.67, 0.629], [-1.259, 1.78, 0.629], [-2.518, 6.231, 0.629], [-6.294, 5.341, 0.629], [-7.553, 2.67, 0.629], [-6.294, 1.78, 0.629], [-7.553, 6.231, 0.629], [-2.518, 0.0, 1.888], [-3.777, 4.451, 1.888], [-2.518, 3.561, 1.888], [-3.777, 0.89, 1.888], [0.0, 0.0, 1.888], [-1.259, 4.451, 1.888], [0.0, 3.561, 1.888], [-1.259, 0.89, 1.888], [-5.036, 0.0, 1.888], [-6.294, 4.451, 1.888], [-5.036, 3.561, 1.888], [-6.294, 0.89, 1.888], [-1.259, 1.78, 3.147], [-2.518, 6.231, 3.147], [-1.259, 5.341, 3.147], [-2.518, 2.67, 3.147], [-6.294, 1.78, 3.147], [-7.553, 6.231, 3.147], [-6.294, 5.341, 3.147], [-7.553, 2.67, 3.147], [-3.777, 1.78, 3.147], [-5.036, 6.231, 3.147], [-3.777, 5.341, 3.147], [-5.036, 2.67, 3.147], [-2.513, -0.0, 4.407], [0.004, 3.556, 4.407], [-1.253, 0.887, 4.403], [-6.291, 0.887, 4.404], [-7.549, -0.003, 4.408], [-5.031, 0.0, 4.404], [-1.254, 4.448, 4.404], [-5.035, 3.559, 4.404], [-2.514, 3.559, 4.406], [-6.292, 4.45, 4.405], [-3.772, 0.89, 4.404], [-3.775, 4.448, 4.404], [-2.515, 6.228, 5.665], [-5.027, 6.228, 5.663], [-6.288, 5.347, 5.66], [-6.288, 1.78, 5.663], [-7.548, 2.661, 5.662], [-2.509, 2.664, 5.66], [0.004, 6.227, 5.665], [-1.254, 1.777, 5.664], [-1.256, 5.346, 5.661], [-3.769, 1.781, 5.667], [-3.771, 5.34, 5.664], [-5.03, 2.663, 5.661], [-3.766, 0.874, 6.898], [-6.286, 4.429, 6.884], [-7.546, 3.58, 6.883], [-1.256, 4.425, 6.882], [-5.024, 3.584, 6.884], [-5.026, 0.024, 6.887], [-1.247, 0.867, 6.894], [-6.286, 0.871, 6.892], [-2.509, 0.024, 6.889], [-2.512, 3.57, 6.891], [0.011, 0.018, 6.891], [-3.765, 4.432, 6.895], [-3.763, 1.476, 7.818], [-7.539, 2.985, 7.804], [-6.285, 5.028, 7.803], [-5.024, 6.546, 7.808], [-1.25, 5.037, 7.803], [-2.51, 2.979, 7.811], [-1.249, 1.471, 7.811], [-3.773, 5.032, 7.809], [-2.507, 6.549, 7.813], [-6.281, 1.468, 7.809], [-5.028, 2.977, 7.807], [-0.001, 6.547, 7.813], [-2.42, 2.585, 10.49], [-3.934, 5.436, 10.491], [-0.91, 6.858, 10.495], [-5.445, 1.163, 10.495], [-6.954, 4.011, 10.5], [-3.178, 0.448, 10.629], [-1.666, 4.72, 10.633], [-4.691, 3.298, 10.632], [-0.157, 1.873, 10.631], [-6.2, 6.145, 10.632], [-2.426, 2.584, 12.826], [-3.933, 5.432, 12.826], [-0.915, 6.857, 12.827], [-5.443, 1.16, 12.827], [-6.956, 4.008, 12.829], [-0.158, 1.872, 12.785], [-6.2, 6.145, 12.785], [-4.689, 3.297, 12.788], [-1.668, 4.721, 12.789], [-3.179, 0.448, 12.786], [-3.177, 0.448, 15.09], [-6.952, 4.01, 15.136], [-1.666, 4.721, 15.09], [-5.442, 1.161, 15.135], [-0.156, 1.872, 15.091], [-3.931, 5.434, 15.134], [-6.198, 6.145, 15.091], [-2.42, 2.585, 15.134], [-4.687, 3.297, 15.09], [-0.91, 6.858, 15.135], [-3.931, 5.434, 17.416], [-0.153, 1.874, 17.37], [-2.42, 2.586, 17.416], [-6.196, 6.147, 17.37], [-0.909, 6.858, 17.416], [-4.685, 3.298, 17.369], [-6.952, 4.01, 17.416], [-3.175, 0.45, 17.369], [-5.441, 1.161, 17.416], [-1.664, 4.722, 17.371]]}, "structure_relaxed_in_r2scan": {"lattice_angstrom": [[0.0, 7.121, 0.0], [-7.553, 0.0, 0.0], [-1.564, 1.072, 34.982]], "species": ["N", "N", "N", "N", "N", "Zr", "Zr", "Zr", "Zr", "Zr", "Zr", "Zr", "Zr", "Zr", "Zr", "N", "N", "N", "N", "N", "H", "H", "H", "H", "H", "H", "H", "H", "H", "H", "H", "H", "C", "C", "C", "C", "C", "C", "C", "C", "C", "C", "C", "C", "C", "C", "C", "C", "C", "C", "C", "C", "C", "C", "C", "C", "C", "C", "C", "C", "C", "C", "C", "C", "C", "C", "C", "C", "C", "C", "C", "C", "C", "C", "C", "C", "C", "C", "C", "C", "C", "C", "C", "C", "C", "C", "C", "C", "C", "C", "C", "C", "C", "C", "C", "C", "C", "C", "C", "C", "C", "C", "C", "C", "C", "C", "C", "C", "C", "C", "C", "C", "C", "C", "C", "C", "C", "C", "C", "C", "C", "C", "C", "C", "C", "C", "C", "C", "C", "C", "C", "C", "C", "C", "C", "C", "C", "C", "C", "C", "C", "C", "C", "C", "C", "C", "C", "C", "C", "C", "C", "C", "C", "C", "C", "C", "C", "C", "C", "C", "C", "C", "C", "C", "C", "C", "C", "C", "C", "C", "C", "C", "C", "C", "C", "C", "C", "C", "C", "C", "C", "C", "C", "C", "C", "C", "C", "C", "C", "C", "C", "C", "C", "C", "C", "C", "C", "C", "C", "C", "H", "H", "H", "H", "H", "H", "H", "H", "H", "H", "H", "H", "N", "N", "N", "N", "N", "Zr", "Zr", "Zr", "Zr", "Zr", "Zr", "Zr", "Zr", "Zr", "Zr", "N", "N", "N", "N", "N", "Zr", "N", "Zr", "N", "Zr", "N", "Zr", "N", "Zr", "N", "Zr", "N", "Zr", "N", "Zr", "N", "Zr", "N", "Zr", "N"], "cartesian_positions_angstrom": [[-6.907, 5.79, -15.262], [-5.396, 2.942, -15.265], [-3.886, 7.214, -15.265], [-0.865, 1.517, -15.266], [-2.375, 4.366, -15.266], [-3.13, 2.229, -15.349], [-1.62, 6.502, -15.349], [-4.641, 5.077, -15.349], [-7.663, 3.654, -15.347], [-6.153, 0.805, -15.347], [-2.374, 4.366, -13.139], [-3.885, 7.214, -13.139], [-0.867, 1.518, -13.137], [-5.393, 2.941, -13.137], [-6.907, 5.79, -13.133], [-3.13, 2.23, -13.008], [-1.619, 6.502, -13.005], [-4.641, 5.078, -13.006], [-7.662, 3.654, -13.0], [-6.15, 0.805, -13.001], [-2.508, 6.8, -10.333], [-1.27, 1.189, -10.326], [-2.526, 3.235, -10.334], [-6.29, 1.205, -10.335], [-1.25, 4.763, -10.33], [-3.786, 4.767, -10.334], [-5.025, 3.253, -10.326], [-7.563, 3.24, -10.335], [-5.042, 6.807, -10.327], [-7.561, 6.807, -10.331], [-3.769, 1.21, -10.335], [-6.291, 4.758, -10.332], [-7.556, 2.65, -9.416], [-1.261, 5.36, -9.414], [-2.52, 2.65, -9.413], [-2.519, 6.213, -9.413], [-1.261, 1.798, -9.416], [-3.778, 1.798, -9.416], [-6.296, 1.797, -9.417], [-3.774, 5.357, -9.416], [-5.032, 6.21, -9.411], [-7.553, 6.212, -9.414], [-5.037, 2.648, -9.413], [-6.293, 5.357, -9.417], [-1.259, 0.885, -8.188], [-1.258, 4.444, -8.189], [-2.516, 0.003, -8.185], [-3.775, 4.446, -8.189], [-2.518, 3.562, -8.185], [-3.774, 0.886, -8.189], [-5.032, 3.563, -8.187], [-7.552, 0.004, -8.187], [-6.294, 4.444, -8.189], [-6.293, 0.888, -8.189], [-7.554, 3.559, -8.186], [-5.035, 0.006, -8.187], [-2.512, 2.671, -6.922], [-2.519, 6.23, -6.924], [-0.002, 6.229, -6.926], [-1.254, 1.782, -6.928], [-5.03, 2.668, -6.927], [-6.294, 5.339, -6.927], [-1.262, 5.338, -6.925], [-3.778, 5.34, -6.928], [-5.036, 6.231, -6.926], [-3.77, 1.78, -6.926], [-7.547, 2.668, -6.924], [-6.288, 1.779, -6.926], [-2.515, 3.562, -5.664], [-1.255, 4.452, -5.664], [-5.032, 3.56, -5.67], [-6.292, 4.449, -5.667], [-2.515, -0.002, -5.665], [-3.774, 0.888, -5.67], [0.003, -0.002, -5.666], [0.002, 3.558, -5.666], [-1.256, 0.889, -5.672], [-5.034, -0.002, -5.666], [-6.292, 0.889, -5.67], [-3.774, 4.453, -5.666], [-5.038, 2.672, -4.408], [-2.518, 2.669, -4.406], [-3.78, 1.778, -4.409], [-6.291, 5.339, -4.407], [0.004, 6.232, -4.407], [-2.514, 6.23, -4.405], [-1.26, 1.775, -4.409], [-1.254, 5.341, -4.404], [-5.032, 6.231, -4.405], [-6.297, 1.777, -4.408], [-7.556, 2.67, -4.405], [-3.774, 5.34, -4.404], [0.0, 0.0, -3.147], [-1.259, 4.451, -3.147], [0.0, 3.561, -3.147], [-1.259, 0.89, -3.147], [-5.036, 0.0, -3.147], [-6.294, 4.451, -3.147], [-5.036, 3.561, -3.147], [-6.294, 0.89, -3.147], [-2.518, 0.0, -3.147], [-3.777, 4.451, -3.147], [-2.518, 3.561, -3.147], [-3.777, 0.89, -3.147], [-6.294, 1.78, -1.888], [0.0, 6.231, -1.888], [-6.294, 5.341, -1.888], [0.0, 2.67, -1.888], [-3.777, 1.78, -1.888], [-5.036, 6.231, -1.888], [-3.777, 5.341, -1.888], [-5.036, 2.67, -1.888], [-1.259, 1.78, -1.888], [-2.518, 6.231, -1.888], [-1.259, 5.341, -1.888], [-2.518, 2.67, -1.888], [-5.036, 3.561, -0.629], [-6.294, 0.89, -0.629], [-5.036, 0.0, -0.629], [-6.294, 4.451, -0.629], [-2.518, 3.561, -0.629], [-3.777, 0.89, -0.629], [-2.518, 0.0, -0.629], [-3.777, 4.451, -0.629], [0.0, 3.561, -0.629], [-1.259, 0.89, -0.629], [0.0, 0.0, -0.629], [-1.259, 4.451, -0.629], [-3.777, 5.341, 0.629], [-5.036, 2.67, 0.629], [-3.777, 1.78, 0.629], [-5.036, 6.231, 0.629], [-1.259, 5.341, 0.629], [-2.518, 2.67, 0.629], [-1.259, 1.78, 0.629], [-2.518, 6.231, 0.629], [-6.294, 5.341, 0.629], [-7.553, 2.67, 0.629], [-6.294, 1.78, 0.629], [-7.553, 6.231, 0.629], [-2.518, 0.0, 1.888], [-3.777, 4.451, 1.888], [-2.518, 3.561, 1.888], [-3.777, 0.89, 1.888], [0.0, 0.0, 1.888], [-1.259, 4.451, 1.888], [0.0, 3.561, 1.888], [-1.259, 0.89, 1.888], [-5.036, 0.0, 1.888], [-6.294, 4.451, 1.888], [-5.036, 3.561, 1.888], [-6.294, 0.89, 1.888], [-1.259, 1.78, 3.147], [-2.518, 6.231, 3.147], [-1.259, 5.341, 3.147], [-2.518, 2.67, 3.147], [-6.294, 1.78, 3.147], [-7.553, 6.231, 3.147], [-6.294, 5.341, 3.147], [-7.553, 2.67, 3.147], [-3.777, 1.78, 3.147], [-5.036, 6.231, 3.147], [-3.777, 5.341, 3.147], [-5.036, 2.67, 3.147], [-2.523, 0.0, 4.404], [-0.004, 3.562, 4.404], [-1.265, 0.892, 4.404], [-6.301, 0.893, 4.406], [-7.559, 0.001, 4.405], [-5.043, -0.0, 4.404], [-1.264, 4.452, 4.407], [-5.04, 3.562, 4.407], [-2.522, 3.561, 4.404], [-6.3, 4.453, 4.404], [-3.783, 0.89, 4.405], [-3.78, 4.453, 4.404], [-2.517, 6.232, 5.671], [-5.034, 6.231, 5.672], [-6.294, 5.346, 5.666], [-6.298, 1.781, 5.672], [-7.556, 2.668, 5.67], [-2.52, 2.667, 5.668], [0.0, 6.23, 5.671], [-1.261, 1.782, 5.668], [-1.258, 5.344, 5.672], [-3.778, 1.78, 5.671], [-3.775, 5.344, 5.668], [-5.037, 2.664, 5.673], [-3.781, 0.869, 6.905], [-6.298, 4.433, 6.893], [-7.557, 3.586, 6.895], [-1.266, 4.429, 6.902], [-5.038, 3.583, 6.9], [-5.042, 0.018, 6.906], [-1.261, 0.873, 6.899], [-6.299, 0.871, 6.904], [-2.52, 0.02, 6.905], [-2.522, 3.575, 6.902], [-0.004, 0.02, 6.9], [-3.778, 4.432, 6.896], [-3.782, 1.465, 7.823], [-7.554, 3.0, 7.816], [-6.308, 5.016, 7.818], [-5.042, 6.547, 7.825], [-1.258, 5.028, 7.82], [-2.521, 2.983, 7.819], [-1.267, 1.465, 7.82], [-3.778, 5.014, 7.82], [-2.518, 6.546, 7.822], [-6.29, 1.456, 7.826], [-5.042, 2.974, 7.811], [-0.005, 6.548, 7.818], [-2.429, 2.588, 10.516], [-3.941, 5.438, 10.516], [-0.919, 6.862, 10.52], [-5.451, 1.165, 10.521], [-6.961, 4.013, 10.524], [-3.185, 0.453, 10.648], [-1.671, 4.724, 10.652], [-4.698, 3.302, 10.651], [-0.164, 1.876, 10.654], [-6.206, 6.15, 10.654], [-2.429, 2.589, 12.862], [-3.939, 5.437, 12.862], [-0.919, 6.862, 12.864], [-5.45, 1.166, 12.864], [-6.962, 4.014, 12.865], [-0.163, 1.877, 12.782], [-6.206, 6.15, 12.782], [-4.696, 3.302, 12.781], [-1.673, 4.725, 12.782], [-3.185, 0.453, 12.778], [-3.184, 0.452, 15.078], [-6.961, 4.013, 15.163], [-1.674, 4.725, 15.078], [-5.45, 1.165, 15.163], [-0.163, 1.876, 15.079], [-3.939, 5.437, 15.162], [-6.205, 6.149, 15.079], [-2.429, 2.589, 15.163], [-4.694, 3.301, 15.079], [-0.918, 6.862, 15.164], [-3.939, 5.438, 17.42], [-0.163, 1.877, 17.336], [-2.428, 2.589, 17.42], [-6.205, 6.15, 17.335], [-0.918, 6.862, 17.421], [-4.694, 3.301, 17.335], [-6.961, 4.013, 17.42], [-3.184, 0.453, 17.334], [-5.45, 1.165, 17.419], [-1.673, 4.726, 17.336]]}}], "run_times": ["structure search with the learned potential PET-MAD, 2 runs (124 to 252 atoms): 978 to 1,888 s each on 16 vCPUs (AMD EPYC).", "r²SCAN relaxation in our DFT code (252 atoms): 287 s on 16 vCPUs (Intel Xeon).", "r²SCAN single point in our DFT code (252 atoms): 409 s on 16 vCPUs (AMD EPYC)."]}